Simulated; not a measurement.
{"formula": "Y3HfZr2N6", "space_group": "C2/m", "property": "plasma frequency and Fermi velocity", "method": {"name": "r²SCAN", "program": "The DFT code and BoltzTraP2 26.3.1", "known_error": "In our tests on 28 metals, its plasma frequencies missed the measured ones by 13% in the median and were mostly too high, most of all in the magnets Fe and FeSn, at 1.7 and 2.6 times the measured."}, "notes": ["BoltzTraP2 interpolated the bands from 1098 irreducible k-points. The sums over the Fermi surface are at 300 K, without spin–orbit coupling. The plasma frequency is Drude's, unscreened. All electrons are taken to have one mean free path λ, which isn't calculated. Correlations that make electrons heavier are left out."], "values": {"plasma_frequency_eV": 5.94, "rms_fermi_velocity_1e5_m_per_s": 8.82, "resistivity_times_mean_free_path_1e-16_ohm_m2": 12.7, "lowest_plasma_frequency_eV": 5.77, "highest_plasma_frequency_eV": 6.26, "resistivity_times_mean_free_path_along_best_axis_1e-16_ohm_m2": 11.7, "resistivity_times_mean_free_path_along_worst_axis_1e-16_ohm_m2": 13.3}, "structure": {"cell": {"a": 5.745, "b": 9.95, "c": 5.807, "beta": 109.26}, "sites": [["Y", "2a", 0, 0, 0], ["Y", "4g", 0, 0.3329, 0], ["Hf", "2d", 0, 0.5, 0.5], ["Zr", "4h", 0, 0.1664, 0.5], ["N", "4i", 0.2474, 0, 0.7293], ["N", "8j", 0.2409, 0.3355, 0.7291]], "relaxed_in": "r²SCAN", "starting_structure": "a calculated one from the Alexandria database"}, "ground_state": {"method": "r²SCAN", "program": "dft", "energy_above_hull_meV_per_atom": 0, "magnetic_order": "none"}, "notes_on_the_results": {"notes": ["The plasma frequency is 6.26 eV at 2° from the normal to the ab plane, 5.79 at 2° from a and 5.77 along b, with a root mean square of 5.94. On their own k-mesh, these sums have 0.23 states per eV and atom at the Fermi level.", "The resistivity times λ is 11.7 × 10⁻¹⁶ Ω m² normal to the ab plane, 13.1 along b and 13.3 along a, with a harmonic mean of 12.7."]}, "run_times": {"this_property": ["r²SCAN single point with band energies, 5 runs (12 atoms, 288 k-points): from 12 s (bands at 150 k-points) to 24 s (bands at 1,098 k-points) on 16 vCPUs, summing to 83 s.", "BoltzTraP2, band interpolation and Boltzmann transport, 3 runs (12 atoms, 5 bands): from 9 s (150 irreducible k-points) to 11 s (1,098 irreducible k-points) on 4 vCPUs (AMD EPYC), summing to 31 s.", "Together these used 24 vCPU-minutes."]}}